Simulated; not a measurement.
{"formula": "NaPbGaF6", "space_group": "P312", "property": "orbital make-up of the electronic states", "method": {"name": "r²SCAN, with Löwdin's projections of the states", "program": "our DFT code", "known_error": "In our tests on 61 crystals, our DFT code and VASP agreed within 0.05 eV on a centre and 1 point on a share nine times in ten, but another choice of orbitals often changes a share by 10 to 60% of itself, and typically moves a centre by 0.1 eV, or by 0.3 for an early metal's d and 0.7 for a metal's p."}, "notes": ["Our DFT code projects the states on free atoms' orbitals, made orthogonal by Löwdin's method, and our own script averages over energy, so counts and shares are approximate.", "A shell's centre is the mean energy of the middle 80% of its filled states, over all its element's atoms, and its marks are the means around their 10% and 90% points. Its count includes its share of the bonds, so a formally empty shell has one too.", "What a shell has below the lowest energy that is counted, as in the 2s bands of N, O and F, is left out, so its count can be short.", "Energies are from the valence-band top, and states are counted down to −12 eV, or −17 for Pb 6s and Ga 4s. A shell may have gaps between its marks, so its centre is a mean and needn't be a level. Weight in a distant band can pull a mark far out, and the centre too.", "The shares of the highest filled and the lowest empty state are means over any states that are degenerate with them. Those within 0.3 eV can differ, since a flatter band nearby can outweigh that state.", "The rest of the states lies in shells that aren't named, such as most elements' outer s, or in no orbital, as between the atoms. Most metals' empty p shells aren't projected on, so their neighbours' counts and shares take in part of that weight.", "These states are calculated without spin–orbit coupling, which would split Pb 6p.", "The remaining notes are on the crystal's structure and ground state.", "Without spin–orbit coupling, the gap in r²SCAN of a halide of Tl or Pb is typically about 10% too narrow.", "With spin–orbit coupling a gap in r²SCAN is usually too narrow, so it needn't be nearer the real one than the gap without."], "structure": {"cell": {"a": 5.51, "c": 5.064}, "sites": [["Na", "1a", 0, 0, 0], ["Pb", "1d", "1/3", "2/3", 0.5], ["Ga", "1e", "2/3", "1/3", 0], ["F", "6l", 0.3801, 0.0521, 0.7871]], "relaxed_in": "r²SCAN", "starting_structure": "a calculated one from the Alexandria database"}, "values": {"filled_shells": {"Pb 6s": {"electrons_per_atom": 1.9, "centre_eV": -4.17, "lower_mark_eV": -6.6, "upper_mark_eV": -0.3}, "Pb 6p": {"electrons_per_atom": 0.6, "centre_eV": -3.22, "lower_mark_eV": -4.5, "upper_mark_eV": -2.3}, "Ga 4s": {"electrons_per_atom": 0.4, "centre_eV": -5.84, "lower_mark_eV": -6.6, "upper_mark_eV": -4.9}, "Ga 4p": {"electrons_per_atom": 0.6, "centre_eV": -3.87, "lower_mark_eV": -4.3, "upper_mark_eV": -2.6}, "F 2p": {"electrons_per_atom": 5.6, "centre_eV": -2.52, "lower_mark_eV": -4.5, "upper_mark_eV": -1.5}}, "shares_within_0.3_eV_of_the_valence_band_top_percent": {"F 2p": 65, "Pb 6s": 32, "Ga 4p": 1, "the rest": 2}, "shares_within_0.3_eV_of_the_conduction_band_bottom_percent": {"Pb 6p": 60, "Ga 4s": 10, "F 2p": 8, "the rest": 21}, "shares_of_the_highest_filled_state_percent": {"F 2p": 65, "Pb 6s": 33, "the rest": 2}, "shares_of_the_lowest_empty_state_percent": {"Pb 6p": 60, "Ga 4s": 10, "F 2p": 8, "the rest": 22}}, "ground_state": {"method": "r²SCAN", "program": "our DFT code", "energy_above_hull_meV_per_atom": 16, "magnetic_order": "none"}, "run_times": {"this_property": ["Our DFT code, r²SCAN single point with density of states (9 atoms, 180 k-points, 1,584-point k-mesh for the density of states): 7 s on 16 vCPUs (AMD EPYC)."]}}